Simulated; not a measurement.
{"formula": "Nb4ZnB", "space_group": "P4/mcc", "property": "Bader charges", "method": {"name": "r²SCAN, with Bader's analysis of the density", "program": "our DFT code", "known_error": "In our tests on over 100 crystals, our DFT code's and VASP's mean charges of an element differed by 0.01 e in the median, and by about 0.3 e at most, in perchlorates, where our DFT code's match a calculation with all the electrons."}, "notes": ["A Bader charge is not an oxidation state: in a salt it's usually smaller, and in an alloy it also counts how the atoms share the space.", "Our own script averages the atoms' charges, and gives any maximum of the density on a bond between two like atoms of a non-metal or metalloid to those atoms.", "Electrons between the atoms, as in an electride, count as an atom's unless the density has a maximum there."], "structure": {"cell": {"a": 6.026, "c": 5.042}, "sites": [["Nb", "8m", 0.1823, 0.3635, 0], ["Zn", "2a", 0, 0, 0.25], ["B", "2c", 0.5, 0.5, 0.25]], "relaxed_in": "r²SCAN", "starting_structure": "a calculated one from the Alexandria database"}, "values": {"mean_charges_e": {"Nb": 0.58, "Zn": -0.85, "B": -1.47}, "mean_basin_volumes_Å3": {"Nb": 16.1, "Zn": 15.7, "B": 11.4}}, "ground_state": {"method": "r²SCAN", "program": "our DFT code", "energy_above_hull_meV_per_atom": 51, "magnetic_order": "none"}, "run_times": {"this_property": ["Our DFT code, r²SCAN single point with Bader charges (12 atoms, 448 k-points): 39 s on 4 vCPUs (AMD EPYC)."]}}